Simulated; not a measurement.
{"formula": "YIr4Si2", "space_group": "P4_2/mnm", "property": "Mössbauer parameters", "of": {"nucleus": "193Ir"}, "method": {"name": "r²SCAN", "program": "dft", "known_error": "These runs use's own PAW data, which differ from the ground state's."}, "notes": ["Spin–orbit coupling is left out, which can move the gradients at and beside Ir. In our tests it moved some heavy elements' by next to nothing, and Bi's in Bi₂Se₃ by over half."], "values": {"sites": {"Ir": {"isomer_shift_mm_per_s": -0.12, "quadrupole_splitting_mm_per_s": -2.33, "Vzz_1e21_V_per_m2": -14.7, "asymmetry": 0.4, "Vzz_axis": "at right angles to c"}}}, "structure": {"cell": {"a": 7.577, "c": 3.813}, "sites": [["Y", "2a", 0, 0, 0], ["Ir", "8i", 0.1676, 0.5729, 0], ["Si", "4f", 0.2713, 0.2713, 0]], "relaxed_in": "r²SCAN", "starting_structure": "a calculated one from the Open Quantum Materials Database"}, "ground_state": {"method": "r²SCAN", "program": "dft", "energy_above_hull_meV_per_atom": 93, "magnetic_order": "none"}, "notes_on_the_results": {"notes": ["The parameters are for atoms at rest. Velocities are for the γ ray of 73 keV. The splitting has the sign of eQVzz, for the ground level's tabulated quadrupole moment Q of +751 mb (Stone, IAEA, INDC(NDS)-0833, 2021).", "By Löwdin's projections in the DFT code, Ir's d orbitals hold 8.03 electrons, and dxy + dx²−y² − (dxz + dyz)/2 − dz² is −0.01, with z along the axis of Vzz. These counts move charge from anions to cations, so they compare only between sites with like neighbours, and to about 0.03 electron. A positive imbalance makes Vzz more positive, but uneven p orbitals, which aren't counted, often outweigh it.", "The isomer shift is against Ir metal, from the density at the nucleus by a straight line that is fitted to the measured shifts of 7 sites. So few sites make the known error itself unsure, and five of them are complex ions, which we calculated in salts of our own choice."]}, "run_times": {"this_property": ["r²SCAN single point with electric field gradients (14 atoms, 882 k-points): 42 s on 4 vCPUs (Intel Xeon).", "r²SCAN single point with electric field gradients on a coarser k-mesh as a check (14 atoms, 400 k-points): 72 s on 4 vCPUs (Intel Xeon).", "r²SCAN single point (14 atoms, 400 k-points): 20 s on 4 vCPUs (AMD EPYC).", "Together these used 8.9 vCPU-minutes."]}}